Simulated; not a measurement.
{"material": "amorphous Al₀.₆Sc₀.₄O₁.₂₉N₀.₁₄ on monolayer WS₂", "family": "amorphous insulators on monolayer channels", "design": {"channel": "WS2", "host": "Al", "guest": "Sc", "share": 0.4, "nitrogen": 0.1}, "what": "one cell of amorphous Al₀.₆Sc₀.₄O₁.₂₉N₀.₁₄", "formula": "Al29Sc20N7O63", "method": "Quenched from the melt with the learned potential PET-MAD, which also gave the vibrations, and relaxed with its cell in r²SCAN (our DFT code). The gap with vibrations is from one snapshot, so its difference from the gap at rest is noisy. A gap is at Γ. It passes over one filled level for every 20 anions, and up to as many empty ones that are spread over fewer than ten atoms. Our DFT code is version 0.2.0, and VASP is version 6.6.1, in our patched build r10. PET-MAD gives forces in two ways, as the gradient of its energy and by a quicker direct prediction, which needn't agree with it. This cell was quenched with the gradient, and the glasses in the method's own check against measurements with the direct forces. The optical permittivity is from r²SCAN in VASP.", "check_against_measurements": {"summary": "This method failed its check, against 20 barriers for holes by photoemission on MoS₂ and WS₂ of one or more layers. A change of insulator was 1.31 eV off (root mean square), where 0.5 was allowed and predicting no change gives 1.28. The values were 1.0 eV off, and the worst, one each of TiO₂ and ZnO, 2.5 eV. Three changes of channel on silica were 0.95 eV off, against 0.57. Six conduction edges by internal photoemission were from 0.4 eV too low to 1.4 eV too high. These figures are from before hydrogen was tethered to the anions in the melt. The channel's gap, which the barrier for electrons subtracts, is unchecked, as are the density, the permittivity and the bonds.", "properties": {}}, "caveats": ["By our own rule, a cell is partly crystallised if its cations' strongest Bragg peak is over half a perfect crystal's. Glassy ones have 0.15 to 0.4 of it, and some lie between.", "The hybrid's gaps of these glasses can miss those of real films by about 2 eV either way. Silica's is 9.9 eV against a measured 8.9 (Afanas'ev and Stesmans, 2000)."], "quench_ps": 13.8, "partly_crystallised": false, "density_g_cm3": 3.208, "optical_permittivity_zz": 3.425, "gap_ev": {"r2scan": 3.844, "hse06": 4.807, "dielectric_dependent_pbe0": 5.915, "dielectric_dependent_pbe0_with_vibrations": 5.883}, "cations": {"Al": {"anions_around": 4.241, "median_bond_angstrom": 1.795}, "Sc": {"anions_around": 5.6, "median_bond_angstrom": 2.111}}, "largest_force_left_ev_angstrom": 0.036, "structure_from_learned_potential": {"lattice_angstrom": [[11.309, 0.0, 0.0], [0.0, 11.309, 0.0], [0.0, 0.0, 11.309]], "sites_fractional": [["Al", 0.6333, 0.4606, 0.9591], ["N", 0.5041, 0.5524, 0.9027], ["Al", 0.8408, 0.602, 0.0683], ["O", 0.6867, 0.3014, 0.4599], ["O", 0.4595, 0.0376, 0.7697], ["O", 0.0268, 0.9443, 0.4724], ["O", 0.0364, 0.8502, 0.2027], ["Al", 0.7374, 0.1299, 0.0017], ["O", 0.8258, 0.3994, 0.687], ["Al", 0.3344, 0.0172, 0.1405], ["O", 0.9684, 0.5732, 0.9757], ["Sc", 0.0253, 0.265, 0.3478], ["O", 0.3219, 0.4331, 0.2005], ["N", 0.0689, 0.78, 0.7088], ["Sc", 0.6665, 0.8664, 0.4124], ["O", 0.0221, 0.2375, 0.7084], ["O", 0.5388, 0.3834, 0.0731], ["O", 0.9914, 0.6946, 0.3937], ["O", 0.5063, 0.728, 0.7383], ["O", 0.5026, 0.884, 0.5175], ["O", 0.8894, 0.0015, 0.6954], ["O", 0.5869, 0.1494, 0.9841], ["O", 0.9547, 0.304, 0.5074], ["O", 0.1379, 0.1866, 0.9073], ["O", 0.8839, 0.6027, 0.2233], ["Al", 0.4988, 0.7687, 0.1597], ["Sc", 0.0008, 0.6598, 0.5838], ["O", 0.8544, 0.3699, 0.3051], ["Al", 0.5135, 0.2264, 0.0999], ["Al", 0.4236, 0.5945, 0.7698], ["Sc", 0.8951, 0.8371, 0.7708], ["Sc", 0.2075, 0.3275, 0.8298], ["Sc", 0.6851, 0.3736, 0.2334], ["O", 0.3573, 0.4947, 0.6591], ["Sc", 0.2905, 0.0627, 0.8402], ["O", 0.8951, 0.3635, 0.8967], ["Al", 0.7716, 0.0776, 0.6296], ["Sc", 0.5315, 0.2023, 0.7989], ["O", 0.5767, 0.9856, 0.3148], ["O", 0.3924, 0.659, 0.1163], ["O", 0.7787, 0.0028, 0.0866], ["Al", 0.1601, 0.4221, 0.2063], ["Al", 0.7444, 0.8594, 0.0332], ["O", 0.2345, 0.7487, 0.2866], ["Sc", 0.3909, 0.4962, 0.0367], ["O", 0.2399, 0.0036, 0.0171], ["N", 0.8456, 0.6669, 0.6945], ["O", 0.9985, 0.9308, 0.8924], ["Al", 0.2821, 0.1897, 0.367], ["O", 0.5569, 0.4711, 0.3148], ["Al", 0.9538, 0.5451, 0.3479], ["O", 0.2611, 0.8489, 0.4809], ["O", 0.8293, 0.1469, 0.8804], ["O", 0.8218, 0.2206, 0.104], ["Al", 0.7535, 0.5979, 0.5833], ["Al", 0.3996, 0.4524, 0.3312], ["Al", 0.1911, 0.7713, 0.8237], ["Sc", 0.1584, 0.1837, 0.084], ["Al", 0.137, 0.1888, 0.6112], ["Al", 0.8997, 0.3505, 0.0511], ["N", 0.7454, 0.0275, 0.4838], ["O", 0.6021, 0.7907, 0.0454], ["Al", 0.2078, 0.5561, 0.6682], ["Al", 0.1215, 0.5807, 0.9903], ["Al", 0.8863, 0.9891, 0.4122], ["O", 0.6929, 0.7061, 0.4908], ["O", 0.1528, 0.1745, 0.4595], ["O", 0.8292, 0.8705, 0.3244], ["O", 0.9237, 0.1081, 0.3132], ["O", 0.2734, 0.6467, 0.7792], ["O", 0.1868, 0.2576, 0.2539], ["O", 0.7466, 0.8446, 0.8777], ["N", 0.6981, 0.2018, 0.6905], ["O", 0.599, 0.2205, 0.2325], ["O", 0.0264, 0.074, 0.0975], ["O", 0.6532, 0.3446, 0.8605], ["O", 0.0746, 0.4459, 0.3362], ["O", 0.2377, 0.2988, 0.6497], ["Sc", 0.083, 0.9029, 0.0387], ["Al", 0.9145, 0.7599, 0.2532], ["O", 0.5587, 0.7448, 0.3007], ["Sc", 0.9899, 0.0949, 0.8239], ["Sc", 0.6207, 0.7095, 0.8791], ["Sc", 0.1375, 0.8977, 0.338], ["O", 0.2827, 0.8861, 0.7639], ["O", 0.4098, 0.8932, 0.1781], ["Sc", 0.894, 0.5336, 0.8142], ["Sc", 0.1439, 0.9077, 0.6127], ["O", 0.3581, 0.2366, 0.8543], ["O", 0.178, 0.6235, 0.5336], ["O", 0.1632, 0.0635, 0.6988], ["O", 0.227, 0.4669, 0.9441], ["O", 0.0469, 0.3418, 0.1097], ["O", 0.4152, 0.1169, 0.4159], ["O", 0.7733, 0.4481, 0.0886], ["O", 0.3729, 0.1656, 0.1196], ["O", 0.2513, 0.0275, 0.2789], ["Al", 0.6406, 0.3393, 0.6082], ["Al", 0.8243, 0.3695, 0.4558], ["O", 0.8439, 0.7614, 0.0953], ["O", 0.1516, 0.5689, 0.143], ["Sc", 0.4155, 0.9421, 0.372], ["N", 0.1721, 0.7414, 0.9877], ["Al", 0.3661, 0.3554, 0.5853], ["O", 0.7409, 0.5867, 0.9326], ["Al", 0.7874, 0.2861, 0.8033], ["Al", 0.8895, 0.0888, 0.1647], ["Sc", 0.4461, 0.8851, 0.6814], ["Al", 0.2652, 0.6932, 0.4291], ["N", 0.0593, 0.4982, 0.7048], ["O", 0.6317, 0.4986, 0.5819], ["O", 0.4944, 0.2954, 0.6398], ["O", 0.3493, 0.3406, 0.4288], ["Al", 0.9762, 0.3719, 0.6477], ["Sc", 0.5995, 0.1365, 0.3939], ["O", 0.8629, 0.5217, 0.4836], ["Sc", 0.5607, 0.6152, 0.4206], ["Al", 0.2418, 0.699, 0.1399], ["O", 0.3815, 0.5903, 0.4106]]}, "structure_after_r2scan": {"lattice_angstrom": [[11.149, -0.142, -0.077], [-0.142, 11.386, -0.121], [-0.077, -0.121, 11.371]], "sites_fractional": [["Al", 0.6332, 0.4594, 0.9568], ["N", 0.5038, 0.5504, 0.9023], ["Al", 0.8445, 0.6036, 0.0644], ["O", 0.6858, 0.2994, 0.4646], ["O", 0.4572, 0.0359, 0.7678], ["O", 0.0283, 0.9487, 0.4731], ["O", 0.0456, 0.8462, 0.2052], ["Al", 0.7353, 0.1274, 0.0017], ["O", 0.8184, 0.3931, 0.6839], ["Al", 0.3344, 0.0158, 0.1418], ["O", 0.9709, 0.5698, 0.9734], ["Sc", 0.0299, 0.2677, 0.3523], ["O", 0.321, 0.4306, 0.1995], ["N", 0.0651, 0.777, 0.7079], ["Sc", 0.6679, 0.8684, 0.4113], ["O", 0.0179, 0.232, 0.7039], ["O", 0.5395, 0.3837, 0.0716], ["O", 0.9939, 0.6932, 0.391], ["O", 0.5027, 0.7296, 0.7423], ["O", 0.5044, 0.8831, 0.5168], ["O", 0.8866, 0.9971, 0.695], ["O", 0.584, 0.1497, 0.9839], ["O", 0.9531, 0.3106, 0.505], ["O", 0.1352, 0.1858, 0.9096], ["O", 0.8784, 0.6064, 0.2202], ["Al", 0.5012, 0.7711, 0.1588], ["Sc", 0.9977, 0.654, 0.5813], ["O", 0.8496, 0.3867, 0.3069], ["Al", 0.5124, 0.2274, 0.0983], ["Al", 0.4198, 0.5957, 0.7729], ["Sc", 0.8934, 0.8359, 0.7697], ["Sc", 0.2097, 0.3239, 0.8323], ["Sc", 0.6826, 0.3809, 0.2262], ["O", 0.3562, 0.4975, 0.6589], ["Sc", 0.2899, 0.0594, 0.8426], ["O", 0.8992, 0.3594, 0.8913], ["Al", 0.7715, 0.0757, 0.6283], ["Sc", 0.5308, 0.201, 0.7959], ["O", 0.5761, 0.9853, 0.3145], ["O", 0.3939, 0.6591, 0.117], ["O", 0.7774, 0.0039, 0.0868], ["Al", 0.1585, 0.4256, 0.2036], ["Al", 0.7497, 0.8585, 0.0344], ["O", 0.2436, 0.7523, 0.2913], ["Sc", 0.3911, 0.4977, 0.0385], ["O", 0.2382, 0.0037, 0.0176], ["N", 0.8408, 0.6642, 0.6996], ["O", 0.0031, 0.932, 0.8895], ["Al", 0.2837, 0.1883, 0.3682], ["O", 0.5557, 0.4734, 0.3126], ["Al", 0.9468, 0.5416, 0.3425], ["O", 0.2598, 0.8459, 0.4901], ["O", 0.8263, 0.1437, 0.8809], ["O", 0.8252, 0.2215, 0.1021], ["Al", 0.7477, 0.6016, 0.5831], ["Al", 0.3971, 0.451, 0.3326], ["Al", 0.1881, 0.7699, 0.8254], ["Sc", 0.1616, 0.1824, 0.0859], ["Al", 0.1381, 0.1865, 0.6119], ["Al", 0.9019, 0.3504, 0.0451], ["N", 0.7484, 0.0302, 0.4802], ["O", 0.6069, 0.7873, 0.0474], ["Al", 0.2049, 0.5531, 0.6681], ["Al", 0.1257, 0.581, 0.9896], ["Al", 0.8893, 0.9934, 0.4091], ["O", 0.6932, 0.7111, 0.493], ["O", 0.1536, 0.1754, 0.4608], ["O", 0.8324, 0.871, 0.3215], ["O", 0.9229, 0.1139, 0.3132], ["O", 0.2687, 0.6456, 0.7819], ["O", 0.1859, 0.2554, 0.257], ["O", 0.7481, 0.8443, 0.8799], ["N", 0.6948, 0.1955, 0.6899], ["O", 0.6007, 0.2241, 0.2304], ["O", 0.0272, 0.0711, 0.1004], ["O", 0.654, 0.3431, 0.8597], ["O", 0.0743, 0.4489, 0.3326], ["O", 0.2381, 0.3006, 0.6524], ["Sc", 0.0797, 0.9, 0.0398], ["Al", 0.9186, 0.7599, 0.2538], ["O", 0.5608, 0.746, 0.2989], ["Sc", 0.9883, 0.0941, 0.825], ["Sc", 0.6232, 0.7076, 0.8782], ["Sc", 0.1406, 0.8959, 0.3442], ["O", 0.2789, 0.885, 0.7659], ["O", 0.408, 0.8913, 0.1731], ["Sc", 0.8912, 0.5309, 0.8118], ["Sc", 0.1411, 0.9067, 0.6171], ["O", 0.3584, 0.234, 0.858], ["O", 0.1764, 0.6202, 0.5355], ["O", 0.1662, 0.0653, 0.6994], ["O", 0.2286, 0.4664, 0.9444], ["O", 0.0503, 0.3427, 0.1059], ["O", 0.4184, 0.118, 0.4173], ["O", 0.7765, 0.4466, 0.0818], ["O", 0.3706, 0.1652, 0.1232], ["O", 0.2539, 0.0255, 0.281], ["Al", 0.6454, 0.3402, 0.6134], ["Al", 0.8209, 0.3756, 0.4565], ["O", 0.856, 0.7646, 0.0893], ["O", 0.1546, 0.5715, 0.1424], ["Sc", 0.4163, 0.942, 0.3729], ["N", 0.1736, 0.7425, 0.9889], ["Al", 0.368, 0.3582, 0.5872], ["O", 0.7417, 0.5864, 0.9327], ["Al", 0.7859, 0.2798, 0.8035], ["Al", 0.8902, 0.0931, 0.1645], ["Sc", 0.4426, 0.8826, 0.6792], ["Al", 0.2624, 0.6912, 0.4317], ["N", 0.054, 0.4975, 0.7039], ["O", 0.6286, 0.4982, 0.5782], ["O", 0.495, 0.2998, 0.6455], ["O", 0.3509, 0.3401, 0.4306], ["Al", 0.9729, 0.3668, 0.6493], ["Sc", 0.6033, 0.1396, 0.3913], ["O", 0.861, 0.528, 0.4856], ["Sc", 0.5593, 0.6187, 0.4173], ["Al", 0.2442, 0.7046, 0.1423], ["O", 0.3783, 0.5893, 0.4104]]}, "run_times": ["r²SCAN and HSE06 on the channel in our DFT code, 2 runs (3 to 12 atoms): 22 to 28 s each on 16 vCPUs (AMD EPYC, Intel Xeon).", "melt and quench of the film with PET-MAD, 16 runs (145 atoms): 1,000 to 2,717 s each on 4 vCPUs (AMD EPYC, Intel Xeon).", "relaxation of the sheet on the film with PET-MAD and D3, 16 runs (181 atoms): 473 to 828 s each on 4 vCPUs (AMD EPYC).", "r²SCAN+rVV10 relaxation of the stack in our DFT code, 16 runs (181 atoms): 80 to 136 s each on 16 vCPUs (AMD EPYC, Intel Xeon).", "melt, quench and vibrations of the glass with PET-MAD, on its energy's gradient, 6 runs (119 atoms): 4,737 to 4,885 s each on 4 vCPUs (AMD EPYC).", "r²SCAN relaxation of the glass in our DFT code, 6 runs (119 atoms): 87 to 179 s each on 16 vCPUs (AMD EPYC, Intel Xeon).", "levels of the glass in our DFT code, once with HSE06 and twice with dielectric-dependent PBE0, 6 runs (119 atoms): 239 to 469 s each on 16 vCPUs (AMD EPYC)."]}